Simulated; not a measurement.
{"molecule": "BMeEt", "what": "The cross section and rate for the ionisation of ethyl(methyl)boron by electrons, with its polarisability, in the gas", "formula": "C3H8B", "ligands": {"Me": "methyl", "Et": "ethyl"}, "about": "Each species is calculated as one molecule in vacuum, in its lowest form found. Molecules are chosen to fill series, and some have never been made.", "series": ["The ions of MMeEt, in the gas", "The ions of BEtX, in the gas", "The ions of BMeX, in the gas", "The ions of BMeₙEt, in the gas", "The ions of BMe₂₋ₙEtₙ, in the gas"], "method": {"structure": "The lowest form found of the neutral, a doublet, from starts that the learned potential OrbMol-v2 proposed. It was relaxed in ωB97X-D3(BJ), in PySCF.", "cross_section": "The binary-encounter-Bethe (BEB) model of Kim and Rudd (Phys. Rev. A 50, 3954), a formula with no fitted constant, on the binding and kinetic energies of Hartree–Fock orbitals from PySCF 2.15.1. Those are in def2-TZVP. The level with the largest share (100%) of the orbital that ωB97X-D3(BJ)'s ion lacks is moved to ωB97M-V's vertical ionisation energy, as is any that lies above that, and the others keep Hartree–Fock's energies, which are often too deep. The rates depend strongly on those levels, so they're rougher than the peak. It's the total over all the ions that a collision gives, but leaves out excitation followed by autoionisation. Orbitals of like energies are listed together.", "on_G₀W₀'s_levels": "The same sum, on ωB97X-D3(BJ)'s orbitals in that basis, with their binding energies from PySCF's G₀W₀ (density-fitted, by analytic continuation), and with no level moved. Each estimates a band of the photoelectron spectrum, without spin–orbit coupling, though beyond about 20 eV a real band often breaks up into satellites. Levels that DFT puts deeper than 40 eV only keep DFT's energies, and are marked so. A level's make-up is Löwdin's, in the free atoms' orbitals. Each spin has levels of its own, which only roughly stand for the ion's multiplets.", "dipole_and_polarisability": "ωB97M-V without its VV10 term, in PySCF, with all electrons in x2c-TZVPPall and diffuse functions. The polarisability is the electronic part alone, from the dipole in small static fields."}, "checks_against_measurements": ["On 13 measured peak cross sections of main-group molecules (etchants, CO2 and halides of Si, Ga, Ge and Sn), BEB on Hartree–Fock's levels is off by a mean of 1.54 Å² (20.6%), and it misses the limits that were set beforehand (20% in values, 50% in their differences, and 85% of those with the right sign). Its mean signed error is -9.8%, and its largest is 3.71 Å². Its differences between related molecules are 38% off, and 10 of the 11 that are clearly not zero have the right sign. On those 13, BEB on G₀W₀'s levels is off by 22.7%, and misses the limits too. On 7 more (alcohols, oxides of nitrogen and C2H2), which are too few to judge, the two are off by 12.5% and 20.6%, or 16.1% and 19.5% with a rough value for SiMe4.", "The rates, and the cross sections away from the peak, aren't checked.", "On 240 measured photoelectron bands up to 20 eV, of 50 small closed-shell molecules with no metal (matched in order), G₀W₀ is off by a mean of 0.24 eV (1.6%) and at most 1.0 eV, which passes the limit of 3% that was set beforehand. On 58 measured first bands of closed shells, many with heavy atoms, G₀W₀ is off by a mean of 0.15 eV (1.3%) and at most 0.5 eV, which passes the limit of 3% that was set beforehand. Radicals' aren't checked.", "On 16 measured polarisabilities (of hydrides, halides, three metallocenes and OsO4), ωB97M-V is off by a mean of 0.31 Å³ (3.6%), which passes the limit of 6% that was set beforehand, as do its trends. It had no case like this one, so this counts as unchecked."], "vertical_ionisation_energy_eV": {"ωB97M-V": 7.05, "PBE0-D3(BJ)": 7.25, "r²SCAN-D4": 7.29, "B2GP-PLYP-D3(BJ)": 7.17, "CCSD(T)": 7.2}, "Hartree–Fock_orbitals_[binding_eV,kinetic_eV,electrons]": [[8.2, 25.0, 1, "moved to the ionisation energy"], [12.1, 33.5, 1], [12.4, 33.4, 1], [13.3, 27.8, 2], [13.6, 31.2, 2], [14.8, 26.4, 3], [15.3, 27.1, 3], [16.3, 23.7, 1], [16.3, 25.6, 2], [17.0, 28.8, 1], [23.0, 34.2, 2], [25.8, 33.5, 2], [27.8, 34.3, 2], [206.8, 296.8, 2], [304.9, 435.9, 6]], "BEB_cross_section_Å²": {"8 eV": 0.171, "10 eV": 0.525, "12 eV": 0.819, "15 eV": 1.59, "20 eV": 4.0, "30 eV": 7.46, "50 eV": 10.2, "70 eV": 10.8, "100 eV": 10.4, "200 eV": 8.07, "500 eV": 4.66, "1000 eV": 2.81}, "its_peak": {"eV": 71, "Å²": 10.8}, "BEB_rate_coefficient_for_Maxwellian_electrons_m³_per_s": {"kT = 2 eV": {"value": 5.8e-16, "with_the_methods'_highest_and_lowest_ionisation_energies": [5e-16, 5.8e-16]}, "kT = 3 eV": {"value": 3.1e-15, "with_the_methods'_highest_and_lowest_ionisation_energies": [2.8e-15, 3.1e-15]}, "kT = 5 eV": {"value": 1.6e-14, "with_the_methods'_highest_and_lowest_ionisation_energies": [1.5e-14, 1.6e-14]}, "kT = 10 eV": {"value": 7.7e-14, "with_the_methods'_highest_and_lowest_ionisation_energies": [7.5e-14, 7.7e-14]}}, "on_G₀W₀'s_levels": {"G₀W₀_levels_[binding_eV,kinetic_eV,electrons,make-up]": [[7.4, 25.3, 1, "62% B 2p"], [11.5, 34.2, 1, "62% C 2p"], [11.7, 34.1, 1, "61% C 2p"], [12.7, 28.5, 2, "52% C 2p, 46% H 1s"], [12.9, 32.0, 2, "68% C 2p, 26% H 1s"], [14.1, 27.8, 2, "60% C 2p, 29% H 1s"], [14.4, 27.3, 3, "62% C 2p, 30% H 1s"], [14.6, 26.6, 1, "62% C 2p, 28% H 1s"], [15.3, 28.2, 1, "65% C 2p"], [15.5, 24.1, 2, "64% C 2p, 29% H 1s"], [15.7, 29.1, 1, "62% C 2p"], [20.6, 35.0, 2, "38% C 2s, 34% H 1s"], [22.9, 34.4, 2, "49% C 2s, 32% H 1s"], [24.3, 35.1, 2, "58% C 2s, 27% H 1s"], [186.5, 296.3, 2, "99% B 1s", "DFT's"], [279.1, 435.5, 6, "99% C 1s", "DFT's"]], "BEB_cross_section_Å²": {"8 eV": 0.0924, "10 eV": 0.411, "12 eV": 0.722, "15 eV": 1.75, "20 eV": 4.47, "30 eV": 8.28, "50 eV": 11.2, "70 eV": 11.6, "100 eV": 11.2, "200 eV": 8.64, "500 eV": 4.97, "1000 eV": 2.99}, "its_peak": {"eV": 69, "Å²": 11.6}, "BEB_rate_coefficient_for_Maxwellian_electrons_m³_per_s": {"kT = 2 eV": 5e-16, "kT = 3 eV": 3e-15, "kT = 5 eV": 1.7e-14, "kT = 10 eV": 8.4e-14}, "agreement": "Its first level, at 7.41 eV, is 5% above ωB97M-V's vertical ionisation energy. Its peak is 8% above that on Hartree–Fock's levels, and its rate at kT = 3 eV is 2% below theirs."}, "in_ωB97M-V": {"dipole_moment_D": 1.11, "mean_polarisability_Å³": 8.94}, "atoms_in_ωB97X-D3(BJ)_Å": "B 0.000 0.000 0.000; C 0.854 1.182 -0.542; H 1.921 1.091 -0.303; H 0.484 2.082 -0.028; H 0.736 1.370 -1.611; C -0.776 -1.884 1.699; C 0.320 -0.941 1.196; H -0.418 -2.523 2.511; H -1.135 -2.527 0.892; H -1.634 -1.319 2.071; H 1.192 -1.522 0.851; H 0.715 -0.325 2.020", "run_times": ["ωB97X-D3(BJ) relaxations of a neutral species, with its vibrations, and its single points in four functionals and with spin–orbit coupling, and its ions at that structure, its Hartree–Fock orbitals and its dipole in small fields, in PySCF (12 atoms): 538 s on 4 vCPUs (AMD EPYC).", "ωB97X-D3(BJ) single points of a neutral and its cation, with the neutral's Hartree–Fock orbitals and G0W0 levels, in PySCF (12 atoms): 36 s on 4 vCPUs (AMD EPYC)."]}